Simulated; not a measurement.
{"formula": "MgFe2O4", "space_group": "Imma", "property": "the optical frequencies, with the atoms that move in each", "method": {"name": "lattice dynamics at Γ, starting from the crystal as relaxed in optB88-vdW", "program": "VASP 6.6.1", "run_in": "optB88-vdW", "as_run": ["VASP calculated the vibrations at Γ from displacements in optB88-vdW, for the relaxed crystal, in its magnetic order."], "in_general": "The harmonic frequencies at the zone centre of the primitive cell are calculated in the ground state's own method and magnetic order, for a metal or an insulator. They leave out the longitudinal shift, anharmonicity and the rest of the zone, so they can't show that a crystal is stable. Against 15 or more crystals' measurements, r²SCAN's and HSE06's highest frequency was typically 2 or 3% off, more if soft. Our DFT code gives the force constants, or VASP the forces on displaced atoms, from which our own scripts take them. The scripts impose the crystal's symmetry and the acoustic sum rule, and find the modes.", "caveats": ["The ground state's runs didn't search the filling of the open d or f shell, so a state of lower energy, perhaps with a gap, may have been missed.", "The real crystal is a cubic spinel that is mostly inverse, with Mg and Fe mixed on the octahedral sites. This is an ordered model of the wholly inverse one, in Imma, whose a and b axes lie at 45° to the cube's."]}, "notes": ["VASP calculated the vibrations at Γ from displacements in optB88-vdW, for the relaxed crystal, in its magnetic order."], "structure": {"cell": {"a": 5.889, "b": 5.977, "c": 8.304}, "sites": [["Mg", "4a", 0, 0, 0], ["Fe", "4c", 0.25, 0.25, 0.25], ["Fe", "4e", 0, 0.25, 0.6216], ["O", "8h", 0, 0.0111, 0.2509], ["O", "8i", 0.2412, 0.25, 0.0141]], "relaxed_in": "optB88-vdW", "starting_structure": "a guess, made by putting its elements into the structure of NiFe2O4 from the Materials Project"}, "values": {"lowest_optical_vibration_at_Γ_in_cm⁻¹": 108, "highest_vibration_at_Γ_without_the_longitudinal_shift_in_cm⁻¹": 617}, "notes_on_the_results": {"notes": ["Optical vibrations at Γ in cm⁻¹, each with the element that has the largest share of its kinetic energy: 108 (91% Fe), 132 (76% Fe), 177 (90% Fe), 179 (55% Mg), 199 (79% Fe), 201 (78% Fe), 203 (77% Fe), 209 (71% Fe), 229 (44% Fe), 253 (53% Mg), 257 (100% O), 260 (65% Fe), 269 (78% O), 293 (100% O), 300 (100% O), 314 (100% O), 332 (100% O), 353 (47% Fe), 354 (54% Fe), 370 (68% O), 386 (55% Mg), 387 (52% O), 395 (48% O), 405 (48% Fe), 427 (54% Mg), 428 (88% O), 440 (84% O), 441 (85% O), 459 (69% Mg), 466 (91% O), 480 (81% O), 512 (85% O), 519 (84% O), 521 (91% O), 524 (93% O), 527 (87% O), 533 (92% O), 604 (100% O), 617 (98% O).", "Each element's frequency in cm⁻¹, if one of its atoms moved in every primitive cell, all in step, with the other atoms held, as a root mean square over sites and directions: Mg 347, Fe 262 and O 419. The root mean square of all the frequencies at Γ, with the three acoustic ones as zero, is 371 cm⁻¹."]}, "run_times": {"this_calculation": ["VASP, optB88-vdW forces in one displaced cell for Γ phonons, 15 runs (14 atoms, 576 k-points, spin-polarised): 13 min to 1.7 h each on 16 vCPUs, summing to 11 h."]}}